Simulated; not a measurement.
{"formula": "Ba12Pd5Cu", "space_group": "C2/m", "property": "relaxed structure and formation energy", "method": {"name": "r²SCAN+rVV10", "program": "dft", "known_error": "On layered crystals in our tests, it missed measured formation enthalpies by 0.08 eV per atom and volumes by 1.9% on average. Its competing phases and elements may have used any of our builds. Put on one zero, their energies agreed within 0.13 meV per atom in nine of ten, but about one magnetic run in fifty ended in another state."}, "notes": ["A learned potential took the relaxation's first steps, and DFT finished it. No distortion of lower symmetry was looked for, except any that an order of spins or orbitals brings, so the crystal may be unstable against one.", "The hull is built from a list of measured and predicted phases of these elements, in the same method. Most of those were relaxed by a learned potential and then loosely by DFT, which in a few left the potential's cell as it was.", "In our tests the cohesive energies of 22 transition metals missed by 0.4 eV per atom on average, and a compound carries its elements' errors in proportion.", "The states at the Fermi level are averaged over about 0.1 eV.", "A label such as Ba1 counts that element's sites, in the structure's order.", "The formation energy is relative to bcc Ba, fcc Pd (ferromagnetic in r²SCAN+rVV10, unlike the real metal; the moments lower that metal by about 10 meV per Pd atom) and fcc Cu.", "Our list of phases has no other structure of this formula, so none was compared."], "values": {"formation_energy_eV_per_atom": -0.33, "energy_above_hull_meV_per_atom": 20, "cohesive_energy_eV_per_atom": 3.28, "band_gap_eV": 0.0, "states_at_fermi_level_per_eV_per_atom": 0.59, "unenhanced_sommerfeld_coefficient_mJ_per_K2_per_mol_of_atoms": 1.39, "density_g_per_cm3": 4.57, "volume_Å3_per_atom": 45.27, "magnetic_order": "none", "dimensions_of_bonding": 2, "is_polar": false, "nearest_neighbours_Å": {"Ba–Pd": 3.14, "Ba–Cu": 3.2}, "neighbours": {"Ba1 and Ba4": "2 Pd at 3.14 Å and 1 Cu at 3.20 Å", "Ba2 and Ba3": "3 Pd at 3.15 to 3.16 Å", "Pd1, Pd2 and Pd3": "6 Ba at 3.14 to 3.16 Å [octahedron, angles 86 to 93°]", "Cu": "6 Ba at 3.20 Å [octahedron, angles 87 to 93°]"}, "lowest_mixture_of_other_formulas": [{"formula": "Ba2Pd", "space_group": "R3m", "share_of_atoms": 0.593, "formation_energy_eV_per_atom": -0.415, "structure_is_from": "OQMD"}, {"formula": "Ba10Pd3", "space_group": "C2", "share_of_atoms": 0.347, "formation_energy_eV_per_atom": -0.3, "structure_is_from": "our own calculations"}, {"formula": "BaCu13", "space_group": "Fm-3c", "share_of_atoms": 0.06, "formation_energy_eV_per_atom": -0.004, "structure_is_from": "the Materials Project"}], "energy_above_that_mixture_meV_per_atom": 20}, "structure": {"cell": {"a": 7.924, "b": 13.726, "c": 15.219, "beta": 79.96}, "sites": [["Ba", "4i", 0.1994, 0, 0.3842], ["Ba", "4i", 0.3723, 0, 0.8844], ["Ba", "8j", 0.1284, 0.1666, 0.114], ["Ba", "8j", 0.2086, 0.3303, 0.3841], ["Pd", "2a", 0, 0, 0], ["Pd", "4g", 0, 0.3339, 0], ["Pd", "4h", 0, 0.1667, 0.5], ["Cu", "2d", 0, 0.5, 0.5]], "relaxed_in": "r²SCAN+rVV10", "before_relaxation": {"source": "a calculated one from the Alexandria database", "space_group": "C2/m", "cell": {"a": 7.954, "b": 14.154, "c": 15.215, "beta": 90.01}, "sites": [["Ba", "4i", 0.1575, 0, 0.3844], ["Ba", "4i", 0.336, 0, 0.8853], ["Ba", "8j", 0.1637, 0.1667, 0.1139], ["Ba", "8j", 0.1666, 0.3302, 0.3847], ["Pd", "2a", 0, 0, 0], ["Pd", "4g", 0, 0.3338, 0], ["Pd", "4h", 0, 0.1663, 0.5], ["Cu", "2d", 0, 0.5, 0.5]]}}, "notes_on_the_results": {"notes": ["The strongest bonds, judged by their lengths, form layers, and the shortest contact between those is Ba–Ba at 4.82 Å.", "No lower state came from starting with parallel spins."]}, "run_times": {"relaxation_and_ground_state": ["The learned potential PET-MAD, first guess at the structure, which DFT may not use (18 atoms): 12 s on 4 vCPUs (AMD EPYC).", "r²SCAN+rVV10 single point (18 atoms, 18 k-points, spin-polarised): 4.2 min on 4 vCPUs (Intel Xeon 6975P-C).", "r²SCAN+rVV10 single point, 3 runs (18 atoms, 50 k-points, light settings): from 15 s to 69 s (spin-polarised) on 16 vCPUs (AMD EPYC), summing to 1.9 min.", "r²SCAN+rVV10 relaxation, 2 runs (18 atoms): 41 s (120 k-points, 2 steps) and 56 s (48 k-points, 8 steps) on 16 vCPUs (AMD EPYC).", "r²SCAN+rVV10 relaxation (18 atoms, 48 k-points, 5 steps): 82 s on 4 vCPUs (Intel Xeon 6975P-C).", "r²SCAN+rVV10 single point with band energies (18 atoms, 60 k-points, bands at 119 k-points): 4 s on one H100 GPU.", "Together these used 79 vCPU-minutes and 4 s of an H100."]}}